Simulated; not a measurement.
{"formula": "MgPt2Cu", "space_group": "P4/mmm", "property": "optical response and colour of a metal", "method": {"name": "r²SCAN", "program": "dft", "known_error": "In our tests on 21 metals, its reflectance near 633 nm missed the measured one by 4 percentage points in the median, but by 19 to 28 in copper, TiN and AuAl₂, and in an earlier test by 38 in VN."}, "notes": ["The spectrum is that of independent particles, without local fields or spin–orbit coupling. The free electrons' damping isn't calculated, but taken as 0.1 eV. The transitions between bands are smeared by 0.1 eV, and their lifetimes, which would smooth peaks and dips, are left out.", "A reflectance is a flat surface's at normal incidence, and the colour is that of its mirror reflection in daylight. They and ε are means over polarisations. The film is free-standing and has that mean ε, and the sunlight is AM1.5G. The sphere is far smaller than the wavelength, and a value for a range is a mean over photon energy.", "r²SCAN puts the filled d bands of Cu too high, so any transitions from them begin too low, in a true metal by some tenths of an eV.", "The lowest plasmon is taken as the first energy at which ε₁ rises through zero with an ε₂ under 2, or under 5 if that zero is sharp. The strongest peak of energy loss can lie far higher. Over 8 eV ε₁ often grazes zero, so the plasmon can be many eV wide, and another zero could have counted. Its energy hasn't been tested against measurement."], "values": {"unscreened_plasma_energy_of_free_electrons_eV": 6.54, "least_unscreened_plasma_energy_over_polarisations_eV": 6.27, "polarisation_of_plasmon_and_onset": "none, as they are those of the mean ε", "lowest_plasmon_eV": 16.97, "interband_onset_eV": null, "reflectance_percent": {"450 nm": 55, "550 nm": 57, "633 nm": 60, "650 nm": 59}, "permittivity_at_633_nm": {"ε1": -6.2, "ε2": 19}, "interband_ε2": {"0.5 eV": 33, "0.75 eV": 34, "1 eV": 27, "1.25 eV": 23, "1.5 eV": 17, "2 eV": 18, "3 eV": 13, "5 eV": 6.1}, "plasmonic_quality_−ε1/ε2_at_633_nm": 0.33, "colour_CIELAB": {"L*": 80, "a*": 2, "b*": 2, "C*": 3}, "sunlight_absorbed_by_an_opaque_piece_percent": 34, "daylight_through_a_10_nm_film_percent": 26, "width_of_hyperbolic_range_eV": 0.0, "absorption_of_a_small_sphere_in_water_um2_per_um3": {"400 to 700 nm": 17, "700 to 1350 nm": 5.3}, "mean_interband_ε2_from_800_to_2500_nm": 27}, "structure": {"cell": {"a": 3.963, "c": 3.655}, "sites": [["Mg", "1a", 0, 0, 0], ["Pt", "2e", 0, 0.5, 0.5], ["Cu", "1c", 0.5, 0.5, 0]], "relaxed_in": "r²SCAN", "starting_structure": "a calculated one, made by putting other elements into a structure from the Materials Project or the Crystallography Open Database and relaxing it with the learned potential PET-OMat"}, "ground_state": {"method": "r²SCAN", "program": "dft", "energy_above_hull_meV_per_atom": 0, "magnetic_order": "none"}, "notes_on_the_results": {"notes": ["The free electrons' plasma energy is 6.54 eV (6.7 across c and 6.3 along c). The mean ε₁ first rises through zero at 8.27 eV, but with an ε₂ of 3.1 that is too damped to count as a plasmon. With such a loss a zero counts only if its width is under a fifth of its energy, and this one's width is more than that energy. The lowest zero that is sharp, or has little loss, is the plasmon at 16.97 eV.", "The mean ε₂ of the transitions between bands is already over 1 at 0.3 eV, the lowest energy that is looked at, so no onset is given. A clear window, in which it stays under 1 just above the plasmon, is looked for only where the plasmon lies under 5 eV.", "At 633 nm, depending on the polarisation, it reflects 57% across c and 65% along c, a contrast of 8 points.", "The absorption of a small sphere of it in water has no strong, clear peak between 0.5 and 5 eV, but rises to 70 μm² per μm³ by 5 eV. The sphere's plasmon needs ε₁ near −3.5 and a small ε₂.", "From 5.79 eV to 5.99 eV, ε₁ is negative for one polarisation and positive for another, and that is the widest of several such stretches. But to count as hyperbolic it has to be larger in size than ε₂ in both, and no such range is 0.05 eV wide. Within that stretch it comes nearest at 5.92 eV, where ε is −1.1 + 5.0i across c and 0.15 + 5.3i along c."]}, "run_times": {"this_property": ["r²SCAN single point with independent-particle optics (4 atoms, 1,008 k-points, 29 empty bands): 9.6 min on 4 vCPUs (AMD EPYC)."]}}